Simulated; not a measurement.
{"formula": "EuAsO2Cl", "space_group": "P2_1/m", "property": "electric field gradients and quadrupole couplings", "method": {"name": "r²SCAN", "program": "dft", "known_error": "In our tests on 74 crystals, none a known magnet or with a U, 83 quadrupole couplings lay typically 10% from the measured ones, but small ones can be far off, and in four salts with nearly degenerate d orbitals Fe's Mössbauer splittings were mostly 1.6 to 3 times too large."}, "notes": ["The gradients are for atoms at rest. Vzz is the tensor's principal value of largest size. A coupling is the size of eQVzz/h, for the isotope's tabulated quadrupole moment Q (Stone, IAEA, INDC(NDS)-0833, 2021). A site's number counts its element's sites in the structure's order.", "Spin–orbit coupling is left out, which can move the gradients at and beside Eu. In our tests it moved some heavy elements' by next to nothing, and Bi's in Bi₂Se₃ by over half.", "We haven't compared a gradient at Eu with measurement, so the known error doesn't cover it.", "The gradients are those of the magnetic state, whose order, uneven filling of the orbitals or slight distortion can give a site a gradient or an asymmetry that the structure's symmetry forbids. Where it makes a site's atoms differ, the largest is given. An NQR line leaves out the hyperfine field of that order, which would split it.", "The remaining notes are on the crystal's structure and ground state.", "r²SCAN can make the volume of a compound of divalent Eu 5% too small.", "r²SCAN puts europium's filled 4f states too high, so the real gap may be much wider than r²SCAN's.", "r²SCAN can choose the wrong magnetic order, or give one to a crystal that really has none."], "caution": "Some of these results are doubtful; see the notes after them.", "values": {"sites": {"Eu": {"Vzz_1e21_V_per_m2": 9.25, "asymmetry": 0.66, "isotope": "151Eu", "quadrupole_coupling_size_MHz": 202, "highest_NQR_line_MHz": 56.5}, "As": {"Vzz_1e21_V_per_m2": -29.0, "asymmetry": 0.85, "isotope": "75As", "quadrupole_coupling_size_MHz": 218, "highest_NQR_line_MHz": 121}, "O1": {"Vzz_1e21_V_per_m2": -8.13, "asymmetry": 0.6, "isotope": "17O", "quadrupole_coupling_size_MHz": 5.03, "highest_NQR_line_MHz": 1.42}, "O2": {"Vzz_1e21_V_per_m2": 9.19, "asymmetry": 0.17, "isotope": "17O", "quadrupole_coupling_size_MHz": 5.69, "highest_NQR_line_MHz": 1.7}, "Cl": {"Vzz_1e21_V_per_m2": -1.79, "asymmetry": 0.46, "Vzz_axis": "along c", "isotope": "35Cl", "quadrupole_coupling_size_MHz": 3.54, "highest_NQR_line_MHz": 1.83}}}, "structure": {"cell": {"a": 6.837, "b": 4.14, "c": 7.169, "beta": 103.56}, "sites": [["Eu", "2e", 0.201, 0.25, 0.4241], ["As", "2e", 0.1324, 0.25, 0.9159], ["O", "2e", 0.9476, 0.25, 0.0654], ["O", "2e", 0.9912, 0.25, 0.6775], ["Cl", "2e", 0.5806, 0.25, 0.3151]], "relaxed_in": "r²SCAN", "starting_structure": "a calculated one from the Open Quantum Materials Database"}, "ground_state": {"method": "r²SCAN", "program": "dft", "energy_above_hull_meV_per_atom": 104, "magnetic_order": "ferromagnetic", "kind_of_order_is_decided_in_this_method": false}, "notes_on_the_results": {"notes": ["By Löwdin's projections, Cl's p orbital along the axis of Vzz holds 1.85 electrons, and the two across it 1.81 each on average. These counts move charge from anions to cations, so they compare only between sites with like neighbours, and to about 0.03 electron. In our tests an imbalance of under 0.2 electron followed the gradient poorly.", "Where the asymmetry is near 1, Vzz's sign and axis say little.", "The remaining notes are on the crystal's structure and ground state.", "The magnetic order is undecided, since the lowest states are too close to rank with confidence."]}, "run_times": {"this_property": ["r²SCAN single point with electric field gradients (10 atoms, 224 k-points, spin-polarised): 39 s on 16 vCPUs (Intel Xeon).", "r²SCAN single point (10 atoms, 224 k-points, spin-polarised): 44 s on 16 vCPUs (Intel Xeon).", "Together these used 22 vCPU-minutes."]}}